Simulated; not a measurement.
{"formula": "K4PaPu3S8", "space_group": "R-3m", "property": "plasma frequency and Fermi velocity", "method": {"name": "r²SCAN+rVV10", "program": "The DFT code and BoltzTraP2 26.3.1", "known_error": "In our tests on 28 metals, its plasma frequencies missed the measured ones by 13% in the median and were mostly too high, most of all in the magnets Fe and FeSn, at 1.7 and 2.6 times the measured."}, "notes": ["BoltzTraP2 interpolated the bands from 146 irreducible k-points. The sums over the Fermi surface are at 300 K, without spin–orbit coupling. The plasma frequency is Drude's, unscreened. All electrons are taken to have one mean free path λ, which isn't calculated. Correlations that make electrons heavier are left out.", "In reality an actinide's 5f bands are much changed by spin–orbit coupling and by correlation, which are left out, so these figures are only a rough guide wherever those bands reach the Fermi level.", "These are the figures of the magnetic order that is given, and can change much with that order.", "The remaining notes are on the crystal's structure and ground state.", "Few compounds of Pa have been made, so a missing competing phase is likelier than usual.", "A partly filled 5f shell has several states in r²SCAN, and a calculation can end in one that is up to 0.1 eV per atom above the lowest, with another gap and another ranking of the magnetic orders.", "The ground state's moments on protactinium and plutonium are the spins alone, without the orbital moments that spin–orbit coupling brings. The real moments on protactinium and plutonium, and their order, may be quite different, or they may vanish.", "r²SCAN+rVV10 can give a metal moments that are too large, or that the real one lacks, and can choose the wrong order."], "caution": "The crystal's structure or ground state is in some doubt; see the notes after the results.", "values": {"plasma_frequency_eV": 0.28, "rms_fermi_velocity_1e5_m_per_s": 0.29, "resistivity_times_mean_free_path_1e-16_ohm_m2": 247, "lowest_plasma_frequency_eV": 0.25, "highest_plasma_frequency_eV": 0.3, "resistivity_times_mean_free_path_along_best_axis_1e-16_ohm_m2": 220, "resistivity_times_mean_free_path_along_worst_axis_1e-16_ohm_m2": 329, "spin_polarisation_of_current_percent": 100}, "structure": {"cell": {"a": 8.28, "c": 21.713}, "sites": [["K", "3a", 0, 0, 0], ["K", "9e", 0.5, 0, 0], ["Pa", "3b", 0, 0, 0.5], ["Pu", "9d", 0.5, 0, 0.5], ["S", "6c", 0, 0, 0.2361], ["S", "18h", 0.1623, 0.8377, 0.5688]], "relaxed_in": "r²SCAN+rVV10", "starting_structure": "a calculated one from the Alexandria database"}, "ground_state": {"method": "r²SCAN+rVV10", "program": "dft", "energy_above_hull_meV_per_atom": 2, "magnetic_order": "ferromagnetic", "kind_of_order_is_decided_in_this_method": false}, "notes_on_the_results": {"notes": ["The plasma frequency is 0.30 eV in the ab plane and 0.25 along c, with a root mean square of 0.28.", "The resistivity times λ is 220 × 10⁻¹⁶ Ω m² in the ab plane and 329 along c, with a harmonic mean of 247.", "The mean plasma frequency is 0.28 eV for the majority spin and 0.00 eV for the minority spin, which add in squares. In these sums the two spins have 0.96 and 0.00 states per eV and atom. With one relaxation time, the current's spin polarisation is 100%, in favour of the majority spin.", "The remaining notes are on the crystal's structure and ground state.", "The magnetic order is undecided, since the lowest states are too close to rank with confidence.", "The ground state's Fermi level lies less than 0.1 eV above a gap of about 0.3 eV, with 1 electron between them for every 16 atoms. r²SCAN puts the filled 5f levels of protactinium and plutonium too high and the empty ones too low, which can close a gap, and then makes its magnetic order unreliable."]}, "run_times": {"this_property": ["r²SCAN+rVV10 single point with band energies, 5 runs (16 atoms, 8×8×8 k-mesh, spin-polarised): from 2.0 min (bands at 32 k-points) to 5.5 min (bands at 320 k-points) on 16 vCPUs, summing to 17 min.", "BoltzTraP2, band interpolation and Boltzmann transport, 3 runs (16 atoms, 10 bands): from 3 s (32 irreducible k-points) to 3 s (146 irreducible k-points) on 4 vCPUs (Intel Xeon), summing to 9 s.", "Together these used 4.5 vCPU-hours."]}}